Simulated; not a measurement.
{"material": "amorphous SiO₂/largely crystalline HfO₂ with an oxide layer of Sr", "family": "dipole layers between amorphous silica and largely crystalline hafnia", "design": {"dopant": "Sr", "codopant": null, "share": 50}, "added_cations_1e14_per_cm2": {"Sr": 7.26}, "method": "Learned potentials made this structure. NEP89 quenched the two films, and PET-MAD relaxed them, and then, with every mass set to 25 u, melted the middle of the stack at 5000 K, held it at 3200 K for 4.5 ps, cooled it to 1400 K in 9 ps and then to 100 K, and relaxed it. r²SCAN at 500 eV (PAW, Γ point, dipole correction) then relaxed it for up to 12 steps, towards 0.12 eV/Å. Atoms tagged 0 stayed where the potentials put them, and those tagged 2 moved as one body. The undoped stacks' and crystalline oxides' values were calculated beforehand in the DFT code, with the same PAW files. A threshold shift is the vacuum step of a blank, which is the same stack with a layer of HfO₂, less this stack's.", "check_against_measurements": "This method missed its check: for six elements, differences between mean shifts were 0.32 V off, where 0.25 was allowed and predicting no change gives 0.44. That supports a large change's direction, and not its size. The other quantities are unchecked. Measured with Sr alone, in other stacks: the most negative of five caps of unknown dose (Kirsch et al., Applied Physics Letters, 2008), whose shifts were 0.25 to 0.6 V in size (Sivasubramani et al., VLSI Symposium 2007).", "limits": "There is no silicon channel, gate metal or fixed charge, and the layer was put at the interface by hand. The potentials have no explicit long-range electrostatics. PET-MAD's energies favour large dipoles more than r²SCAN's do, so it probably exaggerates differences between layers. The slab's free faces can set its gap. The melt's height is fixed by an assumed volume for each oxide, which the added thickness mostly repeats.", "note": "This is one small glass. Its step scatters from glass to glass by 0.6 to 1.2 V, depending on the layer, so only the mean of many is a prediction. A state's shares are as the DFT code divides it among the atoms, and another division would give other shares.", "zero_of_the_shifts": "The blank only adds HfO₂ to HfO₂, which should shift nothing, yet its vacuum step lies 0.26 ± 0.05 V from that of the stack with no layer, for an unknown cause. So the zero of these shifts is unsure by about that much, and those from the blank were mostly more negative than the measured ones.", "threshold_shift_of_all_cells_V": {"mean": -1.185, "standard_error": 0.085, "cells": 127, "mean_from_the_stack_with_no_layer": -0.909}, "r2SCAN": {"vacuum_step_hafnia_less_silica_eV": 1.532, "slab_gap_eV": 3.622, "highest_filled_state_shares": {"Si": 0.0, "O": 0.95, "Hf": 0.04, "Sr": 0.0}, "lowest_empty_state_shares": {"Si": 0.28, "O": 0.65, "Hf": 0.0, "Sr": 0.06}, "threshold_shift_V": -1.929, "largest_force_left_eV_per_angstrom": 0.095, "dopants": {"Sr": {"effective_coordination_number": 5.98, "oxygen_bond_angstrom": 2.552, "share_of_its_oxygens_on_Si": 0.46, "share_of_its_oxygens_on_Hf": 0.69}}, "Si_O_Si_bridges": 44, "oxygens_on_one_Si": 9, "O_O_bonds": 0}, "structure_from_the_learned_potentials": {"cell_angstrom": [10.5, 10.5, 30.0], "elements": "Si O O Si Si Si Si O O Si Si O Si O O O O O O Si O O Si O O O O Si O Si O Si O O O O O O Si O O O Si O Si O Si Si O Si O Si Si O O Si O O O O O O O Si O Si O O O O O O O O O O Hf O O O O O O Hf Hf O Hf Hf Hf Hf O Hf O O Hf Hf Hf O O O O O O Hf Hf O O O O O O O Hf O O Hf O O O O O Hf O Hf O O O O O O O Hf O Hf O Hf Hf O O O Hf O Hf Hf O Sr O O O Sr Sr Sr O Sr O O O Sr Sr Sr", "tags": "1110011111001010100011011001101010001010101110000111001010011011011101011112112112111111121112112111212211211121221112212111221212211211211122111111111111111111", "positions_angstrom": [[10.461, 1.285, 13.727], [3.804, 4.772, 10.524], [4.586, 0.079, 11.88], [3.596, 3.694, 6.626], [5.059, 10.08, 8.446], [8.113, 5.709, 13.735], [3.319, 5.351, 14.25], [3.474, 2.206, 12.881], [1.993, 0.644, 11.127], [1.719, 8.134, 12.661], [6.963, 6.134, 8.214], [6.933, 4.547, 8.504], [0.543, 10.448, 11.136], [4.485, 0.013, 5.236], [7.925, 6.856, 14.867], [4.47, 0.942, 7.75], [1.392, 0.676, 14.19], [0.477, 1.61, 7.893], [4.698, 9.013, 7.298], [1.615, 8.083, 7.085], [4.128, 5.623, 12.823], [10.298, 5.812, 9.362], [4.222, 6.594, 6.579], [9.01, 3.745, 10.164], [7.376, 4.374, 14.176], [10.227, 4.294, 7.236], [6.672, 10.283, 8.613], [4.362, 8.889, 11.272], [1.811, 4.65, 14.017], [5.058, 1.201, 6.233], [9.745, 5.475, 13.476], [3.952, 9.093, 5.835], [10.156, 0.053, 9.765], [4.401, 7.62, 5.298], [2.312, 8.982, 5.876], [0.42, 6.954, 7.013], [1.0, 8.409, 14.092], [8.428, 6.353, 7.511], [4.428, 3.501, 9.731], [5.656, 6.439, 7.322], [0.749, 8.906, 11.576], [4.059, 3.789, 8.174], [3.437, 1.258, 11.619], [3.858, 2.112, 10.271], [7.571, 3.432, 9.434], [4.502, 2.638, 5.782], [7.608, 0.792, 7.714], [0.862, 3.185, 7.71], [8.03, 2.126, 8.585], [7.202, 7.505, 11.219], [10.068, 0.726, 12.205], [0.09, 4.378, 10.094], [9.959, 5.845, 7.752], [2.048, 3.235, 6.61], [8.331, 8.617, 11.393], [10.395, 0.1, 8.147], [6.939, 6.924, 9.679], [1.39, 3.783, 9.137], [3.802, 5.15, 5.978], [4.368, 9.584, 9.762], [0.637, 4.275, 11.592], [8.996, 0.065, 7.285], [3.175, 6.767, 14.961], [3.419, 6.094, 11.436], [0.916, 9.347, 7.886], [0.412, 4.375, 13.212], [6.129, 3.167, 10.273], [3.986, 7.354, 10.643], [6.688, 1.162, 6.398], [1.929, 6.607, 12.012], [2.917, 7.122, 7.494], [7.478, 6.252, 12.261], [0.867, 8.199, 20.335], [1.518, 3.609, 20.196], [7.569, 4.212, 20.199], [6.812, 0.274, 24.764], [7.212, 8.316, 16.918], [5.959, 3.303, 17.816], [8.742, 6.05, 23.124], [1.324, 9.611, 18.234], [4.056, 5.622, 17.435], [10.006, 4.01, 22.383], [8.375, 1.383, 17.284], [8.237, 5.853, 19.29], [7.774, 2.9, 18.696], [3.905, 8.358, 18.719], [10.108, 0.6, 18.172], [5.064, 7.08, 20.138], [0.331, 2.379, 21.25], [5.34, 5.851, 23.634], [8.895, 7.332, 20.843], [5.666, 2.31, 21.766], [5.444, 7.737, 16.302], [3.653, 9.442, 23.592], [7.233, 10.135, 20.084], [10.417, 5.967, 21.739], [7.679, 7.629, 22.418], [8.729, 7.282, 17.823], [4.331, 2.844, 20.355], [3.792, 0.138, 20.658], [6.725, 4.852, 24.608], [9.87, 9.322, 16.882], [0.445, 7.551, 22.888], [5.572, 9.893, 23.574], [2.512, 9.306, 19.875], [6.431, 8.52, 20.883], [7.486, 2.717, 22.674], [6.083, 6.26, 21.79], [1.436, 6.929, 17.393], [3.479, 7.941, 21.202], [2.064, 2.514, 22.509], [6.64, 9.666, 18.243], [2.817, 0.585, 22.336], [6.138, 7.921, 23.744], [10.323, 5.829, 19.581], [0.085, 7.852, 18.419], [2.992, 9.411, 16.086], [6.458, 0.306, 21.957], [4.698, 4.137, 22.611], [5.397, 1.059, 15.789], [3.586, 6.582, 24.136], [2.987, 4.133, 21.52], [0.859, 1.211, 16.778], [7.347, 1.0, 15.344], [8.621, 9.308, 23.035], [9.965, 0.842, 22.479], [6.632, 1.545, 19.847], [8.977, 2.438, 24.713], [7.004, 1.351, 13.445], [1.913, 5.676, 22.101], [4.533, 1.328, 23.16], [3.413, 7.406, 16.887], [3.029, 2.886, 17.69], [8.254, 0.966, 23.594], [8.568, 4.514, 17.767], [10.299, 9.406, 21.736], [8.379, 4.093, 23.809], [9.754, 2.265, 19.393], [1.186, 0.516, 20.586], [3.918, 5.414, 20.119], [2.536, 7.709, 22.892], [1.531, 9.64, 22.64], [4.272, 4.025, 18.594], [1.109, 9.889, 15.814], [9.404, 0.563, 14.689], [4.689, 0.848, 18.111], [9.213, 9.95, 19.85], [6.42, 6.617, 18.705], [3.235, 8.756, 12.563], [5.628, 3.39, 12.959], [7.248, 0.286, 11.348], [3.017, 2.247, 15.306], [4.284, 4.266, 14.926], [0.711, 4.172, 18.02], [5.896, 8.442, 11.782], [7.278, 9.532, 15.31], [10.438, 2.908, 13.741], [6.278, 5.214, 16.216], [9.082, 8.701, 13.752], [4.84, 9.401, 14.465]]}, "structure_after_r2SCAN": {"cell_angstrom": [10.5, 10.5, 30.0], "elements": "Si O O Si Si Si Si O O Si Si O Si O O O O O O Si O O Si O O O O Si O Si O Si O O O O O O Si O O O Si O Si O Si Si O Si O Si Si O O Si O O O O O O O Si O Si O O O O O O O O O O Hf O O O O O O Hf Hf O Hf Hf Hf Hf O Hf O O Hf Hf Hf O O O O O O Hf Hf O O O O O O O Hf O O Hf O O O O O Hf O Hf O O O O O O O Hf O Hf O Hf Hf O O O Hf O Hf Hf O Sr O O O Sr Sr Sr O Sr O O O Sr Sr Sr", "tags": "1110011111001010100011011001101010001010101110000111001010011011011101011112112112111111121112112111212211211121221112212111221212211211211122111111111111111111", "positions_angstrom": [[10.498, 1.17, 13.761], [3.802, 4.696, 10.483], [4.615, 0.02, 11.827], [3.596, 3.694, 6.626], [5.059, 10.08, 8.446], [8.186, 5.666, 13.708], [3.388, 5.246, 14.146], [3.486, 2.185, 12.753], [2.032, 0.561, 11.049], [1.743, 8.034, 12.565], [6.963, 6.134, 8.214], [6.933, 4.547, 8.504], [0.576, 10.385, 11.11], [4.485, 0.013, 5.236], [8.053, 6.81, 14.843], [4.47, 0.942, 7.75], [1.396, 0.524, 14.26], [0.477, 1.61, 7.893], [4.698, 9.013, 7.298], [1.615, 8.083, 7.085], [4.2, 5.572, 12.731], [10.3, 5.805, 9.36], [4.222, 6.594, 6.579], [9.002, 3.752, 10.154], [7.392, 4.364, 14.1], [10.227, 4.294, 7.236], [6.672, 10.283, 8.613], [4.396, 8.833, 11.224], [1.879, 4.582, 13.918], [5.058, 1.201, 6.233], [9.805, 5.373, 13.47], [3.952, 9.093, 5.835], [10.166, 0.046, 9.757], [4.401, 7.62, 5.298], [2.312, 8.982, 5.876], [0.42, 6.954, 7.013], [1.04, 8.257, 13.999], [8.428, 6.353, 7.511], [4.439, 3.438, 9.71], [5.656, 6.439, 7.322], [0.771, 8.825, 11.492], [4.059, 3.789, 8.174], [3.468, 1.189, 11.538], [3.89, 2.018, 10.171], [7.57, 3.43, 9.431], [4.502, 2.638, 5.782], [7.608, 0.792, 7.714], [0.862, 3.185, 7.71], [8.03, 2.126, 8.585], [7.253, 7.506, 11.187], [10.142, 0.642, 12.213], [0.089, 4.368, 10.091], [9.959, 5.845, 7.752], [2.048, 3.235, 6.61], [8.36, 8.643, 11.294], [10.395, 0.1, 8.147], [6.956, 6.913, 9.664], [1.39, 3.783, 9.137], [3.802, 5.15, 5.978], [4.34, 9.537, 9.72], [0.636, 4.189, 11.571], [8.996, 0.065, 7.285], [3.251, 6.69, 14.805], [3.47, 6.038, 11.361], [0.916, 9.347, 7.886], [0.461, 4.27, 13.195], [6.129, 3.138, 10.245], [4.07, 7.288, 10.573], [6.688, 1.162, 6.398], [1.968, 6.532, 11.881], [2.917, 7.122, 7.494], [7.604, 6.289, 12.238], [0.647, 7.718, 20.148], [1.275, 3.098, 20.072], [7.571, 3.73, 20.125], [6.585, -0.23, 24.614], [7.34, 8.107, 16.59], [5.831, 2.875, 17.671], [8.515, 5.546, 22.974], [1.137, 9.12, 18.071], [3.953, 5.28, 17.257], [9.779, 3.506, 22.233], [8.256, 0.965, 17.206], [8.075, 5.379, 19.161], [7.611, 2.438, 18.598], [3.806, 7.972, 18.62], [9.993, 0.123, 18.241], [4.871, 6.583, 20.032], [0.086, 1.911, 21.176], [5.112, 5.346, 23.484], [8.701, 6.799, 20.714], [5.438, 1.818, 21.623], [5.524, 7.42, 16.218], [3.425, 8.938, 23.442], [7.009, 9.66, 19.911], [10.202, 5.462, 21.596], [7.451, 7.124, 22.268], [8.494, 6.869, 17.718], [4.158, 2.412, 20.164], [3.539, -0.298, 20.492], [6.497, 4.348, 24.458], [9.7, 8.911, 16.688], [0.217, 7.047, 22.738], [5.345, 9.389, 23.424], [2.312, 8.815, 19.737], [6.252, 8.016, 20.684], [7.259, 2.213, 22.524], [5.852, 5.76, 21.65], [1.391, 6.576, 17.164], [3.25, 7.466, 21.055], [1.837, 2.01, 22.359], [6.557, 9.283, 18.026], [2.589, 0.081, 22.186], [5.91, 7.417, 23.594], [10.198, 5.404, 19.338], [-0.052, 7.304, 18.225], [2.98, 9.201, 16.12], [6.23, -0.198, 21.807], [4.471, 3.633, 22.461], [5.318, 0.774, 15.636], [3.358, 6.078, 23.986], [2.768, 3.639, 21.344], [0.721, 0.856, 16.874], [7.282, 0.813, 15.271], [8.394, 8.804, 22.885], [9.738, 0.338, 22.329], [6.436, 1.094, 19.722], [8.75, 1.934, 24.563], [7.051, 1.421, 13.408], [1.686, 5.172, 21.952], [4.305, 0.824, 23.01], [3.385, 7.076, 16.804], [2.918, 2.583, 17.511], [8.027, 0.462, 23.445], [8.384, 4.05, 17.617], [10.064, 8.885, 21.592], [8.151, 3.589, 23.659], [9.54, 1.792, 19.337], [0.889, 0.004, 20.332], [3.633, 4.968, 19.97], [2.308, 7.205, 22.742], [1.304, 9.136, 22.49], [4.179, 3.674, 18.446], [1.077, 9.625, 15.859], [9.37, 0.468, 14.642], [4.507, 0.421, 17.963], [8.968, 9.43, 19.736], [6.149, 5.815, 18.71], [3.245, 8.686, 12.465], [5.683, 3.352, 12.887], [7.245, 0.275, 11.402], [3.155, 2.043, 15.161], [4.341, 4.139, 14.792], [0.552, 3.552, 17.88], [5.931, 8.398, 11.741], [7.218, 9.374, 14.983], [10.528, 2.8, 13.749], [6.296, 4.946, 16.234], [9.164, 8.632, 13.626], [4.777, 9.073, 14.453]]}, "run_times": ["melt and quench of 2 cells with the learned potential PET-MAD, 64 runs (160 atoms): 2,060 to 5,392 s each on 4 vCPUs (AMD EPYC, Intel Xeon).", "r²SCAN relaxation, 127 runs (160 atoms): 83 to 706 s each on 16 vCPUs (AMD EPYC, Intel Xeon).", "HSE06 single point, 4 runs (160 atoms): 406 to 810 s each on 16 vCPUs (AMD EPYC, Intel Xeon)."]}